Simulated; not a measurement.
{"formula": "Mg5Zn2Sn", "space_group": "I4/mcm", "property": "plasma frequency and Fermi velocity", "method": {"name": "r²SCAN", "program": "The DFT code and BoltzTraP2 26.3.1", "known_error": "In our tests on 28 metals, its plasma frequencies missed the measured ones by 13% in the median and were mostly too high, most of all in the magnets Fe and FeSn, at 1.7 and 2.6 times the measured."}, "notes": ["BoltzTraP2 interpolated the bands from 399 irreducible k-points. The sums over the Fermi surface are at 300 K, without spin–orbit coupling. The plasma frequency is Drude's, unscreened. All electrons are taken to have one mean free path λ, which isn't calculated. Correlations that make electrons heavier are left out."], "structure": {"cell": {"a": 7.028, "c": 13.538}, "sites": [["Mg", "4c", 0, 0, 0], ["Mg", "16l", 0.1672, 0.6672, 0.1411], ["Zn", "8h", 0.3748, 0.8748, 0], ["Sn", "4a", 0, 0, 0.25]], "relaxed_in": "r²SCAN", "starting_structure": "a calculated one from the Alexandria database"}, "values": {"plasma_frequency_eV": 5.14, "rms_fermi_velocity_1e5_m_per_s": 7.58, "resistivity_times_mean_free_path_1e-16_ohm_m2": 15.4, "lowest_plasma_frequency_eV": 5.01, "highest_plasma_frequency_eV": 5.38, "resistivity_times_mean_free_path_along_best_axis_1e-16_ohm_m2": 14.5, "resistivity_times_mean_free_path_along_worst_axis_1e-16_ohm_m2": 15.8}, "ground_state": {"method": "r²SCAN", "program": "dft", "energy_above_hull_meV_per_atom": 74, "magnetic_order": "none"}, "notes_on_the_results": {"notes": ["The plasma frequency is 5.01 eV in the ab plane and 5.38 along c, with a root mean square of 5.14. On their own k-mesh, these sums have 0.37 states per eV and atom at the Fermi level.", "The resistivity times λ is 15.8 × 10⁻¹⁶ Ω m² in the ab plane and 14.5 along c, with a harmonic mean of 15.4."]}, "run_times": {"this_property": ["r²SCAN single point with band energies, 7 runs (16 atoms, 147 k-points): from 6 s (bands at 30 k-points) to 64 s (bands at 320 k-points) on 16 vCPUs, summing to 2.7 min.", "BoltzTraP2, band interpolation and Boltzmann transport, 4 runs (16 atoms, 8 bands): from 6 s (30 irreducible k-points) to 10 s (180 irreducible k-points) on 4 vCPUs (AMD EPYC), summing to 32 s.", "Together these used 46 vCPU-minutes."]}}